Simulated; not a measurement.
{"formula": "Hf(H2PO4)(PO4)·2H2O", "space_group": "P2_1", "property": "Bader charges", "method": {"name": "r²SCAN+rVV10, with Bader's analysis of the density", "program": "our DFT code", "known_error": "In our tests on over 100 crystals, our DFT code's and VASP's mean charges of an element differed by 0.01 e in the median, and by about 0.3 e at most, in perchlorates, where our DFT code's match a calculation with all the electrons."}, "notes": ["Sites are numbered by element in the order of the structure's list, and are given only where an element's atoms differ by 0.05 e or more.", "A Bader charge is not an oxidation state: in a salt it's usually smaller, and in an alloy it also counts how the atoms share the space.", "Our own script averages the atoms' charges, and gives any maximum of the density on a bond between two like atoms of a non-metal or metalloid to those atoms.", "The values leave out spin–orbit coupling.", "The remaining notes are on the crystal's structure and ground state.", "The gap in r²SCAN+rVV10 is typically 20 to 30% too narrow, by our tests."], "structure": {"cell": {"a": 5.355, "b": 6.568, "c": 12.217, "beta": 100.97}, "sites": [["Hf", "2a", 0.1819, -0.0028, 0.3701], ["H", "2a", -0.0567, 0.1453, 0.9717], ["H", "2a", 0.0057, 0.0756, 0.0953], ["H", "2a", 0.1091, 0.4045, 0.1289], ["H", "2a", 0.168, 0.5719, 0.2223], ["H", "2a", 0.3554, 0.074, 0.0399], ["H", "2a", 0.5158, 0.9059, 0.8141], ["P", "2a", 0.2453, 0.4961, 0.4421], ["P", "2a", 0.3802, 0.5879, 0.8069], ["O", "2a", 0.0827, 0.5003, 0.5322], ["O", "2a", 0.1129, 0.5022, 0.7727], ["O", "2a", 0.0661, 0.1637, 0.0418], ["O", "2a", 0.1855, 0.6821, 0.3651], ["O", "2a", 0.186, 0.3077, 0.3689], ["O", "2a", 0.2131, 0.5244, 0.1529], ["O", "2a", 0.3548, 0.8238, 0.7952], ["O", "2a", 0.4655, 0.5287, 0.9324], ["O", "2a", 0.4298, 0.0042, 0.259], ["O", "2a", 0.4733, -0.0029, 0.5027]], "relaxed_in": "r²SCAN+rVV10", "starting_structure": "a calculated one from the Materials Project"}, "values": {"mean_charges_e": {"Hf": 2.86, "H": 0.64, "P": 3.91, "O": -1.45}, "charges_of_unlike_sites_e": {"H1": 0.64, "H2": 0.62, "H3": 0.62, "H4": 0.63, "H5": 0.66, "H6": 0.67, "O1": -1.52, "O2": -1.53, "O3": -1.24, "O4": -1.52, "O5": -1.52, "O6": -1.22, "O7": -1.47, "O8": -1.46, "O9": -1.53, "O10": -1.51}, "mean_basin_volumes_Å3": {"Hf": 9.8, "H": 1.8, "P": 2.7, "O": 17.4}}, "ground_state": {"method": "r²SCAN+rVV10", "program": "our DFT code", "energy_above_hull_meV_per_atom": 12, "magnetic_order": "none"}, "notes_on_the_results": {"notes": ["The basins leave out 5% of the cell, where the density is under 0.001 electrons per bohr³."]}, "run_times": {"this_property": ["Our DFT code, r²SCAN+rVV10 single point with Bader charges (38 atoms, 96 k-points): 34 s on 16 vCPUs (AMD EPYC)."]}}